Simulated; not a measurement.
{"formula": "Cu2SiS3", "space_group": "Cc", "property": "point defect", "of": {"defect": "P on Si's site"}, "method": {"name": "r²SCAN supercell at one k-point, searched from several starting structures in PBEsol, corrected for its size, and set against HSE06's band edges", "program": "VASP 6.6.1, with our DFT code for the band edges and the permittivity, and pydefect 0.10.1 for the correction", "known_error": "Twenty donors' levels were 0.15 eV from measured ones on average, but the seven deeper than 0.1 eV were 0.4 off and the worst 1.4; formation energies were 0.5 eV off for Schottky and Frenkel pairs, nearly all in halides, and a like calculation of neutral oxygen vacancies was 0.8 eV off."}, "notes": ["Charges from +1 to −1 were calculated, in a supercell of 48 atoms whose images lie 9.6 Å apart. There, at one mean-value k-point, away from Γ, VASP relaxed nine defect structures with PBEsol, and then, with r²SCAN, the best at each charge that the defect held. A relaxation stops, often at its first step in the second functional, once it is predicted to gain under 4 meV more in the first or 8 meV in the second, and that gain is counted. One that runs out of steps may have up to 50 meV left. The size correction (after Kumagai and Oba) uses a static permittivity of 9.0 to 10.7 by axis.", "The remaining notes are on the crystal's structure and ground state.", "r²SCAN puts Cu's and Ag's filled d levels too high, so such a compound's gap is typically 0.6 to 1.1 eV too narrow, and can close."], "caution": "Some of these results are doubtful; see the notes after them.", "structure": {"cell": {"a": 6.308, "b": 11.103, "c": 6.288, "beta": 108.32}, "sites": [["Cu", "4a", 0, 0.0875, 0], ["Cu", "4a", 0, 0.2549, 0.4969], ["Si", "4a", 0.0215, 0.4152, 0.0197], ["S", "4a", 0.3716, 0.4158, 0.1168], ["S", "4a", 0.3821, 0.2387, 0.6171], ["S", "4a", 0.387, 0.0758, 0.1442]], "relaxed_in": "r²SCAN", "starting_structure": "a calculated one from the Materials Project"}, "values": {"host_band_gap_eV": 2.46, "stable_charges": null, "transition_levels": [{"charges": "+1/0", "above_valence_band_eV": null, "below_conduction_band_eV": null}, {"charges": "0/-1", "above_valence_band_eV": null, "below_conduction_band_eV": null}], "formation_energy_with_fermi_level_at_valence_band_top_eV": {"+1": null, "0": null, "-1": 3.42}, "formation_energy_with_fermi_level_in_mid_gap_eV": 2.19, "growth_for_these_energies": {"favours_the_defect": "most", "chemical_potentials_from_elements_at_0_K_eV": {"P": -0.35, "Si": -0.28}, "in_equilibrium_with": ["the phases into which the crystal would decompose, in its place", "solid SiS₂ from the Materials Project", "solid Cu₅Si₂S₇ (structure by analogy)", "solid CuSi₂P₃ from Alexandria"]}, "unpaired_electrons": {"+1": 0, "0": 1, "-1": 0}}, "ground_state": {"method": "r²SCAN", "program": "our DFT code", "energy_above_hull_meV_per_atom": 6, "magnetic_order": "none"}, "notes_on_the_results": {"notes": ["Aligned by the mean electrostatic potential, HSE06's valence-band top lies 0.72 eV below r²SCAN's, and its conduction-band bottom 0.11 eV above r²SCAN's, whose gap is 1.63 eV with the supercell's settings. Unless it is said below, a deep level stays put while those edges move, so its depth changes by that edge's shift.", "At a charge of +1, it has 4 S at 2.06 to 2.31 Å, where Si had 4 S at 2.10 to 2.25 Å. At a charge of 0, with one unpaired electron and 41% of the atoms' spin on one S and one P, it has 3 S at 2.08 to 2.26 Å, where Si had 4 S at 2.10 to 2.25 Å (of which 1 S is now 2.74 Å away). At a charge of −1, it has 3 S at 2.11 to 2.34 Å, where Si had 4 S at 2.10 to 2.25 Å (of which 1 S is now 2.94 Å away).", "These energies put the crystal 6 meV per atom above its competing phases of other formulas, which is within the functional's error, so it is taken as level with them, which narrows the chemical potentials' range or fixes them.", "The following capture's numbers are only for information, and aren't settled, since the energy of one of its two charges isn't. At a charge of 0 the defect can capture an electron from the conduction-band bottom, which frees 1.25 eV. The atoms then move, by 2.5 amu^½ Å in mass-weighted distance, and give 0.31 eV to phonons, so the emission peaks at 0.94 eV. Of that relaxation, 0.05 eV is the correction for the cell's size, mostly for the ions' polarisation beyond it. The motion and its forces are only those within the cell. By the forces that set off that motion, the phonons' mean energy is 40 meV. That makes the band 0.26 eV wide at half its height in the cold, and 0.33 eV at 300 K. The classical barrier to capture and the Huang–Rhys factor are too sensitive to the small forces that were left on the initial structure to be given. Any error in HSE06's gap passes into these energies. Stiff modes rule the phonons' mean energy, so a Huang–Rhys factor made from it would be a lower bound. In our tests in GaN, this method's emission peaks were 0.15 to 0.9 eV too low.", "This method gives each carrier all of its band edge's move from r²SCAN to HSE06, or none of it, though a carrier may really take a part. Carriers that several atoms near the defect share are given none, which may leave the calculated state too low at a charge of +1 and 0. So the energy at a charge of +1 or 0 turns on that, and isn't settled. That leaves the list of stable charges and the levels (+1/0) and (0/−1) unsettled.", "These numbers aren't settled, and are only for information. The charges that came out stable are +1, 0 and −1. With the Fermi level at the valence-band top, the formation energy came out at 1.45 eV at a charge of +1 and 2.21 eV at 0. Counted from the valence-band top, the runs put the level (+1/0) at 0.76 eV and the level (0/−1) at 1.20 eV.", "Only the nearest neighbours are listed, so longer bonds may be left out. HSE06 often makes so wide a gap too narrow, by a few tenths of an eV or, in the widest, by over 2 eV, so levels may lie further from one edge or both than is given, and one just inside the true gap may be missed. The edges' error also passes into the formation energies of charged states, and of those with a shallow or localised carrier."]}, "run_times": {"this_property": ["Our DFT code, r²SCAN single point (12 atoms, 45 k-points): 6 s on 4 vCPUs (AMD EPYC 9R45).", "Our DFT code, HSE06 single point with band energies (12 atoms, 45 k-points, bands at 4 k-points): 86 s on 16 vCPUs (AMD EPYC).", "Our DFT code, r²SCAN single point with band energies (12 atoms, 108 k-points, bands at 4 k-points): 20 s on 4 vCPUs (AMD EPYC).", "Our DFT code, r²SCAN DFPT Γ-point phonons, permittivity and Born charges with their ground state (12 atoms, 80 k-points, further k-points of its own for the field's response): 86 s on 16 vCPUs (AMD EPYC).", "pydefect, finite-size charge corrections, 18 runs: 2 to 4 s each on 4 vCPUs (AMD EPYC), summing to 48 s.", "Its runs, timed or not, include those on the perfect crystal, and any on an element, but not those behind its hull of competing phases."]}}